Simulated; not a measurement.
{"material": "amorphous Ga₀.₉Ti₀.₁O₁.₅₅ on InAlAs₂", "family": "amorphous insulators on silicon, germanium and other cubic channels", "design": {"channel": "InAlAs2", "host": "Ga", "guest": "Ti", "share": 0.1, "nitrogen": 0}, "what": "one cell of amorphous Ga₀.₉Ti₀.₁O₁.₅₅", "formula": "Ga42Ti5O73", "method": "Quenched from the melt with the learned potential PET-MAD, which also gave the vibrations, and relaxed with its cell in r²SCAN (our DFT code). The gap with vibrations is from one snapshot, so its difference from the gap at rest is noisy. A gap is at Γ. It passes over one filled level for every 20 anions, and up to as many empty ones that are spread over fewer than ten atoms. The optical permittivity is from r²SCAN in VASP.", "check_against_measurements": {"summary": "This method failed its check, against internal photoemission from one group on 12 channels and photoemission from seven groups on silicon. Between channels, a change in the insulator's conduction edge over the channel's valence edge was 0.68 eV off (root mean square), where 0.5 was allowed and predicting no change gives 0.70. A change of insulator was 0.69 eV off for electrons, against 0.64, and 0.87 for holes, against 0.92. Without silica, both were about twice as far off as predicting no change. Against internal photoemission, the conduction edges of insulators other than silica lay 0.5 eV too low on silicon, on average, and 0.5 eV too high on germanium. Barriers for holes were 0.7 eV too high on average, and Al₂O₃'s and HfO₂'s on silicon 0.9 to 2.3 eV too high. Nine of the alloy channels weren't compared, SiGe among them. The channel's gap, which the barrier for electrons subtracts, is unchecked, as are the density, the permittivity and the bonds.", "properties": {}}, "caveats": ["By our own rule, a cell is partly crystallised if its cations' strongest Bragg peak is over half a perfect crystal's. Glassy ones have 0.15 to 0.4 of it, and some lie between.", "The hybrid's gaps of these glasses can miss those of real films by about 2 eV either way. Silica's is 9.9 eV against a measured 8.9 (Afanas'ev and Stesmans, 2000)."], "quench_ps": 15.0, "partly_crystallised": false, "density_g_cm3": 4.842, "optical_permittivity_zz": 3.472, "gap_ev": {"r2scan": 3.096, "hse06": 4.234, "dielectric_dependent_pbe0": 5.356, "dielectric_dependent_pbe0_with_vibrations": 5.098}, "cations": {"Ga": {"anions_around": 4.5, "median_bond_angstrom": 1.876}, "Ti": {"anions_around": 5.0, "median_bond_angstrom": 1.906}}, "largest_force_left_ev_angstrom": 0.025, "structure_from_learned_potential": {"lattice_angstrom": [[11.396, 0.0, 0.0], [0.0, 11.396, 0.0], [0.0, 0.0, 11.396]], "sites_fractional": [["O", 0.3093, 0.1196, 0.4941], ["O", 0.9899, 0.4846, 0.2223], ["O", 0.2061, 0.1213, 0.2661], ["O", 0.339, 0.8066, 0.3859], ["Ga", 0.9654, 0.6424, 0.3031], ["O", 0.0366, 0.4777, 0.9559], ["Ga", 0.9823, 0.9988, 0.7033], ["O", 0.1573, 0.9516, 0.4532], ["Ga", 0.4511, 0.0915, 0.4197], ["O", 0.3915, 0.6923, 0.8179], ["O", 0.6929, 0.5911, 0.5401], ["O", 0.0472, 0.9236, 0.0001], ["Ga", 0.0685, 0.5972, 0.5261], ["O", 0.0636, 0.191, 0.0225], ["Ga", 0.9737, 0.0666, 0.9744], ["O", 0.7913, 0.4349, 0.8444], ["Ga", 0.8363, 0.111, 0.2098], ["Ga", 0.0778, 0.1783, 0.1892], ["Ga", 0.0175, 0.8762, 0.4724], ["Ga", 0.6852, 0.7509, 0.582], ["Ga", 0.7042, 0.1741, 0.9567], ["O", 0.9632, 0.8172, 0.3332], ["Ga", 0.7719, 0.0076, 0.4971], ["Ga", 0.7957, 0.5933, 0.8132], ["O", 0.9875, 0.1144, 0.8134], ["Ga", 0.1209, 0.3404, 0.9914], ["Ga", 0.7961, 0.48, 0.4893], ["O", 0.9692, 0.343, 0.7178], ["Ga", 0.0479, 0.4746, 0.7839], ["O", 0.1443, 0.5247, 0.6495], ["O", 0.6083, 0.8424, 0.283], ["Ga", 0.348, 0.0707, 0.8743], ["O", 0.8012, 0.4746, 0.1023], ["O", 0.5884, 0.0811, 0.0228], ["O", 0.8234, 0.8593, 0.1459], ["O", 0.6864, 0.932, 0.6761], ["Ga", 0.7588, 0.8594, 0.7952], ["Ga", 0.9482, 0.5664, 0.0626], ["O", 0.1745, 0.3321, 0.1427], ["O", 0.3997, 0.2354, 0.888], ["O", 0.1661, 0.339, 0.8322], ["O", 0.353, 0.5873, 0.5068], ["Ga", 0.507, 0.7693, 0.184], ["Ga", 0.3001, 0.4887, 0.6217], ["O", 0.1829, 0.8763, 0.1859], ["O", 0.5072, 0.983, 0.5243], ["O", 0.2965, 0.4913, 0.2782], ["O", 0.6108, 0.5628, 0.8952], ["O", 0.5458, 0.6057, 0.3472], ["O", 0.1235, 0.3453, 0.4036], ["O", 0.5083, 0.2105, 0.6592], ["Ga", 0.2066, 0.932, 0.0365], ["Ti", 0.5512, 0.946, 0.9603], ["O", 0.4008, 0.0175, 0.2832], ["O", 0.544, 0.2206, 0.3893], ["O", 0.925, 0.9897, 0.5528], ["O", 0.7472, 0.4346, 0.3393], ["O", 0.7824, 0.013, 0.3314], ["O", 0.9408, 0.2411, 0.2505], ["Ti", 0.3762, 0.2726, 0.7253], ["Ga", 0.4533, 0.5541, 0.8674], ["Ga", 0.1445, 0.4298, 0.2717], ["Ti", 0.7614, 0.8383, 0.3035], ["O", 0.6214, 0.314, 0.9848], ["Ga", 0.8097, 0.3114, 0.7363], ["O", 0.0038, 0.6955, 0.1456], ["Ga", 0.6143, 0.2767, 0.5362], ["O", 0.2801, 0.1292, 0.7388], ["O", 0.732, 0.7142, 0.733], ["O", 0.8414, 0.6555, 0.9615], ["O", 0.6883, 0.1276, 0.5604], ["O", 0.8285, 0.106, 0.0345], ["O", 0.9471, 0.6007, 0.7477], ["O", 0.7377, 0.1839, 0.8005], ["Ti", 0.5273, 0.5698, 0.4954], ["O", 0.4931, 0.0052, 0.8146], ["Ga", 0.7488, 0.7516, 0.0523], ["Ga", 0.4245, 0.8403, 0.5201], ["Ga", 0.0191, 0.7523, 0.7376], ["Ga", 0.5772, 0.0527, 0.6676], ["O", 0.4014, 0.4691, 0.0073], ["O", 0.9354, 0.5484, 0.4537], ["O", 0.1325, 0.6257, 0.3768], ["Ga", 0.0855, 0.2275, 0.7409], ["Ga", 0.2962, 0.6475, 0.3495], ["O", 0.6894, 0.8591, 0.939], ["Ga", 0.3409, 0.1297, 0.1782], ["O", 0.0276, 0.7481, 0.5742], ["Ga", 0.2222, 0.0164, 0.6025], ["O", 0.1055, 0.1555, 0.598], ["O", 0.7589, 0.3517, 0.5847], ["O", 0.9167, 0.8716, 0.788], ["Ga", 0.8494, 0.3702, 0.227], ["Ga", 0.2497, 0.9433, 0.3197], ["O", 0.5332, 0.4165, 0.5225], ["Ga", 0.6948, 0.4552, 0.9795], ["O", 0.985, 0.0334, 0.1905], ["O", 0.6269, 0.6685, 0.1201], ["Ti", 0.2807, 0.7977, 0.7806], ["O", 0.3801, 0.6733, 0.1954], ["O", 0.7268, 0.2428, 0.1996], ["O", 0.795, 0.6689, 0.29], ["O", 0.4668, 0.8685, 0.0628], ["Ga", 0.1974, 0.2394, 0.4881], ["O", 0.2863, 0.9108, 0.8964], ["O", 0.3248, 0.8782, 0.6404], ["O", 0.4435, 0.2503, 0.157], ["Ga", 0.4618, 0.3157, 0.009], ["O", 0.1237, 0.9277, 0.701], ["Ga", 0.673, 0.5631, 0.2493], ["Ga", 0.4127, 0.5159, 0.1675], ["O", 0.5259, 0.7298, 0.5711], ["O", 0.5607, 0.4441, 0.1896], ["O", 0.3968, 0.4479, 0.7514], ["Ga", 0.5819, 0.2897, 0.2462], ["O", 0.1532, 0.7123, 0.8118], ["O", 0.2951, 0.0737, 0.034], ["O", 0.7589, 0.8422, 0.4749], ["O", 0.2864, 0.3284, 0.5987], ["Ga", 0.0002, 0.8671, 0.1651]]}, "structure_after_r2scan": {"lattice_angstrom": [[11.576, -0.01, 0.146], [-0.01, 11.411, 0.284], [0.146, 0.284, 11.266]], "sites_fractional": [["O", 0.3047, 0.1207, 0.4948], ["O", 0.9872, 0.4842, 0.2235], ["O", 0.2033, 0.1147, 0.2617], ["O", 0.3363, 0.8031, 0.3858], ["Ga", 0.9641, 0.6423, 0.3045], ["O", 0.0347, 0.4799, 0.9573], ["Ga", 0.9855, 0.0126, 0.6969], ["O", 0.1559, 0.9531, 0.4543], ["Ga", 0.4454, 0.0933, 0.418], ["O", 0.3899, 0.6866, 0.819], ["O", 0.6903, 0.586, 0.5465], ["O", 0.0486, 0.9272, 0.0017], ["Ga", 0.0663, 0.6056, 0.5279], ["O", 0.0641, 0.1921, 0.0214], ["Ga", 0.9725, 0.0699, 0.9798], ["O", 0.7896, 0.4421, 0.8462], ["Ga", 0.8356, 0.1117, 0.2121], ["Ga", 0.0758, 0.1761, 0.191], ["Ga", 0.0139, 0.8824, 0.4672], ["Ga", 0.6817, 0.7424, 0.5843], ["Ga", 0.7044, 0.176, 0.9602], ["O", 0.9626, 0.8165, 0.3334], ["Ga", 0.7696, 0.0014, 0.5016], ["Ga", 0.8097, 0.5994, 0.814], ["O", 0.9837, 0.117, 0.8153], ["Ga", 0.1192, 0.3426, 0.9918], ["Ga", 0.7957, 0.483, 0.4898], ["O", 0.9681, 0.3544, 0.7201], ["Ga", 0.0503, 0.482, 0.7846], ["O", 0.147, 0.5292, 0.6476], ["O", 0.6108, 0.8402, 0.2846], ["Ga", 0.3537, 0.0655, 0.8745], ["O", 0.7975, 0.4768, 0.1049], ["O", 0.5882, 0.0795, 0.0231], ["O", 0.8268, 0.8628, 0.145], ["O", 0.6854, 0.933, 0.6678], ["Ga", 0.7627, 0.8621, 0.787], ["Ga", 0.9494, 0.5688, 0.0647], ["O", 0.1691, 0.3312, 0.1436], ["O", 0.4062, 0.2324, 0.8833], ["O", 0.1629, 0.3429, 0.8303], ["O", 0.3573, 0.5838, 0.4991], ["Ga", 0.5157, 0.7618, 0.1891], ["Ga", 0.2984, 0.4884, 0.6207], ["O", 0.1805, 0.8733, 0.1899], ["O", 0.5002, 0.98, 0.5234], ["O", 0.2895, 0.4875, 0.2757], ["O", 0.6014, 0.5605, 0.9004], ["O", 0.5564, 0.6089, 0.3451], ["O", 0.1147, 0.3378, 0.4033], ["O", 0.5066, 0.2053, 0.6522], ["Ga", 0.2047, 0.9322, 0.0376], ["Ti", 0.5584, 0.9452, 0.9611], ["O", 0.3981, 0.0174, 0.2855], ["O", 0.5373, 0.2226, 0.3881], ["O", 0.924, 0.9937, 0.5482], ["O", 0.7502, 0.4347, 0.3429], ["O", 0.7805, 0.0087, 0.3328], ["O", 0.9386, 0.2388, 0.2496], ["Ti", 0.3775, 0.267, 0.7196], ["Ga", 0.4514, 0.5464, 0.8637], ["Ga", 0.1396, 0.4279, 0.2699], ["Ti", 0.7612, 0.836, 0.3051], ["O", 0.6213, 0.3135, 0.9908], ["Ga", 0.81, 0.3211, 0.739], ["O", 0.0025, 0.6976, 0.1441], ["Ga", 0.6185, 0.2749, 0.5308], ["O", 0.2871, 0.1259, 0.7378], ["O", 0.7321, 0.7155, 0.7368], ["O", 0.8471, 0.6608, 0.9612], ["O", 0.6853, 0.1258, 0.5519], ["O", 0.8281, 0.1115, 0.0388], ["O", 0.9557, 0.611, 0.7464], ["O", 0.7399, 0.1907, 0.803], ["Ti", 0.5292, 0.5675, 0.4942], ["O", 0.4954, 0.0009, 0.814], ["Ga", 0.7583, 0.7581, 0.0512], ["Ga", 0.4219, 0.8348, 0.5178], ["Ga", 0.029, 0.7679, 0.7372], ["Ga", 0.5709, 0.0475, 0.66], ["O", 0.3954, 0.4618, 0.0077], ["O", 0.9344, 0.5554, 0.4604], ["O", 0.1324, 0.6259, 0.3748], ["Ga", 0.0782, 0.2362, 0.7455], ["Ga", 0.2944, 0.6437, 0.3465], ["O", 0.6978, 0.8666, 0.9361], ["Ga", 0.3388, 0.1278, 0.1753], ["O", 0.0339, 0.7552, 0.5729], ["Ga", 0.2227, 0.0103, 0.6022], ["O", 0.1024, 0.1557, 0.6087], ["O", 0.7594, 0.3499, 0.5851], ["O", 0.9169, 0.878, 0.7826], ["Ga", 0.8472, 0.3673, 0.2303], ["Ga", 0.2485, 0.9396, 0.3195], ["O", 0.5383, 0.4138, 0.518], ["Ga", 0.6908, 0.4576, 0.9834], ["O", 0.9831, 0.0335, 0.1906], ["O", 0.6362, 0.672, 0.1183], ["Ti", 0.2824, 0.7929, 0.788], ["O", 0.3881, 0.6671, 0.1975], ["O", 0.7265, 0.244, 0.2058], ["O", 0.7962, 0.6681, 0.2914], ["O", 0.4732, 0.8653, 0.0659], ["Ga", 0.1956, 0.2406, 0.4928], ["O", 0.2874, 0.9065, 0.8995], ["O", 0.3196, 0.8711, 0.639], ["O", 0.4416, 0.2482, 0.1555], ["Ga", 0.4621, 0.3125, 0.0026], ["O", 0.1193, 0.9291, 0.7059], ["Ga", 0.6791, 0.5601, 0.2453], ["Ga", 0.4104, 0.5093, 0.1662], ["O", 0.5246, 0.726, 0.5704], ["O", 0.5595, 0.4452, 0.1908], ["O", 0.397, 0.4461, 0.7462], ["Ga", 0.5787, 0.2868, 0.2396], ["O", 0.1532, 0.7108, 0.8174], ["O", 0.2963, 0.071, 0.0325], ["O", 0.7631, 0.8356, 0.478], ["O", 0.2842, 0.3298, 0.5965], ["Ga", 0.9996, 0.868, 0.1662]]}, "run_times": ["r²SCAN and HSE06 on the channel's crystal in our DFT code (8 atoms): 322 s on 16 vCPUs (Intel Xeon).", "melt, quench and vibrations of the glass with PET-MAD, 6 runs (120 atoms): 1,070 to 3,274 s each on 4 vCPUs (AMD EPYC, Intel Xeon).", "r²SCAN relaxation of the glass in our DFT code, 6 runs (120 atoms): 166 to 704 s each on 16 vCPUs (AMD EPYC, Intel Xeon).", "levels of the glass in our DFT code, once with HSE06 and twice with dielectric-dependent PBE0, 6 runs (120 atoms): 421 to 1,448 s each on 16 vCPUs (AMD EPYC, Intel Xeon).", "melt and quench of the insulator on the channel with PET-MAD, 10 runs (263 atoms): 583 to 2,825 s each on 16 vCPUs (AMD EPYC, Intel Xeon).", "r²SCAN relaxation of the stack in our DFT code, 10 runs (263 atoms): 262 to 551 s each on 16 vCPUs (AMD EPYC, Intel Xeon)."]}